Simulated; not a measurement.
{"formula": "Na2Zn2TeO6", "space_group": "C2/m", "property": "refractive index and optical absorption", "method": {"name": "r²SCAN by independent particles, moved to HSE06's gap, without excitons, local fields, phonons or spin–orbit coupling", "program": "dft", "known_error": "In our tests on 54 crystals with direct gaps over 1.2 eV, it missed the refractive index measured below the gap by 3% on average, while Abbe numbers were about a quarter too high, and absorption near the edge was often only half the measured."}, "notes": ["If p, d or f levels of Te form a band edge, spin–orbit coupling mixes them, which can brighten a weak or forbidden transition, though not one that parity forbids, and can shrink the spread between polarisations.", "The onsets share the error of HSE06's gap. In our tests on 31 oxides and halides of Zn, Cd, Ga, In, Ge, Sn or Sb, HSE06's gap was nearly always narrower than the measured one, by 0.55 eV on average.", "The remaining notes are on the crystal's structure and ground state.", "The gap in r²SCAN is typically 20 to 30% too narrow, by our tests."], "structure": {"cell": {"a": 5.393, "b": 9.011, "c": 5.789, "beta": 110.18}, "sites": [["Na", "4g", 0, 0.1791, 0], ["Zn", "4h", 0, 0.3362, 0.5], ["Te", "2c", 0, 0, 0.5], ["O", "4i", 0.2326, 0, 0.3078], ["O", "8j", 0.2172, 0.1568, 0.7]], "relaxed_in": "r²SCAN", "starting_structure": "a calculated one, made by putting other elements into a structure from the Materials Project or the Crystallography Open Database and relaxing it with the learned potential PET-OMat"}, "values": {"refractive_index_at_long_wavelengths": 1.77, "electronic_permittivity": 3.14, "refractive_index_at_589_nm": 1.8, "refractive_index_at_589_nm_by_polarisation": {"perpendicular to the ab plane": 1.74, "along a": 1.82, "along b": 1.83}, "birefringence_at_long_wavelengths": 0.083, "birefringence_at_589_nm": 0.088, "abbe_number": 44, "onset_of_direct_absorption_at_1_per_μm_eV": 4.89, "onset_above_band_gap_eV": 1.0, "onset_of_direct_absorption_at_10_per_μm_eV": 5.56, "direct_absorption_at_589_nm_per_μm": 0, "efficiency_of_an_ideal_solar_cell_0.5_μm_thick_by_direct_absorption_percent": 0.0}, "ground_state": {"method": "r²SCAN", "program": "dft", "energy_above_hull_meV_per_atom": 0, "magnetic_order": "none"}, "notes_on_the_results": {"notes": ["Every transition is moved up by 1.23 eV, which makes the least direct gap 4.01 eV, as in HSE06. The band gap in HSE06 is 3.89 eV, and without phonons nothing is absorbed between the two.", "The transition across r²SCAN's least direct gap, at Γ, is forbidden or nearly so: its Kane energy 2|p|²/m is under 0.01 eV. The first transition at that point whose mean Kane energy is 1 eV or more lies 1.27 eV higher.", "Direct absorption that is under 1 per μm, but can still matter in a thick piece, begins at the least direct gap of 4.01 eV.", "Some polarisation reaches 1 per μm at 4.83 eV, and at 5.33 eV all of them do, a spread of 0.50 eV. The first polarisation lies along b and the last nearly perpendicular to the ab plane, 90° apart.", "Up to 11 eV, the mean ε₂, smoothed by 0.1 eV, has peaks of 1.7 at 6.6 eV and 4.4 at 9.5 eV."]}, "run_times": {"this_property": ["HSE06 single point with band energies (11 atoms, 84 k-points, bands at 6 k-points): 34 s on 16 vCPUs (Intel Xeon).", "r²SCAN single point with independent-particle optics (11 atoms, 135 k-points, 78 bands, k·p interpolation between the k-points): 79 s on 4 vCPUs (Intel Xeon).", "r²SCAN single point with independent-particle optics (11 atoms, 135 k-points, 1 k-point for the optics, 18 empty bands): 28 s on 4 vCPUs (Intel Xeon).", "Together these used 16 vCPU-minutes."]}}